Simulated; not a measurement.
{"material": "amorphous SiO₂/largely crystalline HfO₂ with an oxide layer of 75% P and 25% Pr", "family": "dipole layers between amorphous silica and largely crystalline hafnia", "design": {"dopant": "P", "codopant": "Pr", "share": 25}, "added_cations_1e14_per_cm2": {"P": 5.44, "Pr": 1.81}, "method": "Learned potentials made this structure. NEP89 quenched the two films, and PET-MAD relaxed them, and then, with every mass set to 25 u, melted the middle of the stack at 5000 K, held it at 3200 K for 4.5 ps, cooled it to 1400 K in 9 ps and then to 100 K, and relaxed it. r²SCAN in our DFT code at 500 eV (PAW, Γ point, dipole correction) then relaxed it for up to 12 steps, towards 0.12 eV/Å. Atoms tagged 0 stayed where the potentials put them, and those tagged 2 moved as one body. The undoped stacks' and crystalline oxides' values were calculated beforehand in our DFT code, with the same PAW files. A threshold shift is the vacuum step of a blank, which is the same stack with a layer of HfO₂, less this stack's. The learned potential is poor for open 4f shells, so it melted La in place of Pr, and only the DFT relaxation tells the two apart. There Pr is trivalent, with its 4f electrons held in the core, so their levels are left out of the gap. In trials with P alone, no chain of bonds joined the silica to the hafnia in 3 of 16 cells. The shift of such a cell is that of two separate faces with the oxide between them, and not of a bonded gate stack.", "check_against_measurements": "This method missed its check: for six elements, differences between mean shifts were 0.32 V off, where 0.25 was allowed and predicting no change gives 0.44. That supports a large change's direction, and not its size. The other quantities are unchecked. No measured shift was compared for P. No measured shift was compared for Pr.", "limits": "There is no silicon channel, gate metal or fixed charge, and the layer was put at the interface by hand. The potentials have no explicit long-range electrostatics. PET-MAD's energies favour large dipoles more than r²SCAN's do, so it probably exaggerates differences between layers. The slab's free faces can set its gap. The melt's height is fixed by an assumed volume for each oxide, which the added thickness mostly repeats.", "note": "This is one small glass. Its step scatters from glass to glass by 0.6 to 1.2 V, depending on the layer, so only the mean of many is a prediction. A state's shares are as our DFT code divides it among the atoms, and another division would give other shares.", "caution": "Some of these results are doubtful; see the notes after them.", "zero_of_the_shifts": "The blank only adds HfO₂ to HfO₂, which should shift nothing, yet its vacuum step lies 0.26 ± 0.05 V from that of the stack with no layer, for an unknown cause. So the zero of these shifts is unsure by about that much, and those from the blank were mostly more negative than the measured ones.", "threshold_shift_of_all_cells_V": {"mean": -0.481, "standard_error": 0.098, "cells": 127, "mean_from_the_stack_with_no_layer": -0.208}, "r2SCAN": {"vacuum_step_hafnia_less_silica_eV": -0.334, "slab_gap_eV": 3.464, "highest_filled_state_shares": {"O": 0.94, "Si": 0.03, "Hf": 0.0, "P": 0.0, "Pr": 0.03}, "lowest_empty_state_shares": {"O": 0.63, "Si": 0.35, "Hf": 0.0, "P": 0.01, "Pr": 0.01}, "threshold_shift_V": -1.258, "largest_force_left_eV_per_angstrom": 0.116, "dopants": {"P": {"effective_coordination_number": 3.85, "oxygen_bond_angstrom": 1.537, "share_of_its_oxygens_on_Si": 0.24, "share_of_its_oxygens_on_Hf": 0.33}, "Pr": {"effective_coordination_number": 4.35, "oxygen_bond_angstrom": 2.328, "share_of_its_oxygens_on_Si": 0.3, "share_of_its_oxygens_on_Hf": 0.1}}, "Si_O_Si_bridges": 44, "oxygens_on_one_Si": 8, "O_O_bonds": 0}, "structure_from_the_learned_potentials": {"cell_angstrom": [10.5, 10.5, 30.0], "elements": "O O O Si O Si O Si O O O Si Si O Si O Si O O Si O O O Si Si O O O Si Si O Si O Si O Si O Si O Si O O Si O Si O O O O Si O O O O O O O O O O Si O Si O Si O O O O O Si O O O O O Hf O Hf Hf Hf Hf O O O O Hf O O Hf O O Hf O O Hf O O Hf O O O Hf O O O O Hf O Hf Hf O O O Hf O Hf O Hf O Hf O O Hf O O O O O O O O O O Hf Hf O Hf O Hf O O Hf O O O O P O P O O Pr Pr O O O O O P O O P P O O O O O P", "tags": "00010110010111000001011011011100011010101001101101001010110000110101000111112111221121212222221222112111212122122211121211122221211211212212211211111111111111111111111111", "positions_angstrom": [[5.747, 2.725, 7.555], [1.735, 3.892, 5.586], [0.318, 4.396, 7.733], [6.58, 2.69, 8.932], [6.294, 5.914, 7.415], [5.475, 5.174, 12.549], [2.318, 4.331, 9.844], [0.259, 4.372, 6.106], [9.318, 0.576, 5.325], [8.871, 7.157, 11.682], [5.131, 6.697, 5.319], [1.188, 8.207, 14.313], [0.867, 4.886, 9.232], [1.515, 3.892, 12.276], [8.843, 1.992, 5.985], [10.344, 5.91, 5.702], [7.461, 5.685, 8.517], [9.013, 8.357, 5.965], [1.593, 8.544, 7.689], [6.448, 10.373, 10.464], [6.5, 4.325, 5.364], [5.564, 9.262, 9.657], [1.788, 0.483, 11.256], [5.953, 2.95, 5.966], [1.51, 8.062, 9.248], [2.465, 5.651, 17.515], [3.918, 0.04, 8.552], [0.62, 7.206, 13.121], [9.592, 6.606, 13.064], [4.196, 8.965, 8.878], [9.634, 3.344, 5.495], [9.035, 6.769, 6.167], [1.346, 0.962, 8.357], [2.861, 4.036, 11.382], [6.076, 3.654, 12.252], [6.416, 5.857, 5.786], [0.515, 9.013, 10.206], [2.049, 9.017, 6.206], [7.06, 1.12, 9.435], [10.226, 0.905, 8.388], [7.178, 6.686, 9.75], [4.352, 7.884, 7.658], [3.193, 3.701, 6.315], [0.999, 6.529, 9.289], [7.366, 7.416, 11.195], [0.735, 9.336, 5.349], [3.015, 8.322, 9.808], [6.276, 6.523, 12.095], [9.304, 1.963, 7.554], [5.259, 2.482, 11.457], [8.743, 6.346, 7.739], [9.842, 10.011, 7.661], [9.682, 4.975, 12.841], [4.4, 3.028, 5.401], [8.594, 0.872, 13.908], [3.531, 5.275, 6.796], [5.389, 3.001, 9.947], [3.96, 5.154, 11.876], [7.236, 1.981, 5.65], [2.794, 10.474, 6.314], [9.833, 9.723, 6.061], [7.792, 6.409, 5.211], [10.422, 3.915, 11.92], [5.696, 0.886, 11.578], [3.943, 6.858, 6.422], [10.29, 4.308, 10.326], [7.516, 4.09, 8.834], [8.708, 6.997, 14.299], [2.828, 7.73, 5.608], [3.059, 2.506, 7.437], [2.815, 0.906, 7.666], [3.645, 2.598, 11.703], [2.375, 0.509, 20.633], [5.473, 5.176, 14.191], [5.549, 5.665, 20.375], [8.947, 9.321, 17.253], [0.409, 5.66, 24.358], [4.228, 0.972, 18.564], [9.117, 4.1, 19.551], [0.577, 1.618, 20.671], [2.16, 8.325, 23.254], [7.408, 5.661, 24.358], [5.287, 4.171, 16.517], [0.277, 2.84, 19.124], [7.409, 6.913, 22.775], [7.633, 0.052, 19.58], [9.158, 8.324, 23.256], [5.644, 2.906, 21.206], [7.406, 4.189, 22.971], [5.655, 3.074, 23.26], [0.407, 9.44, 22.971], [9.156, 4.513, 24.786], [7.409, 0.409, 24.364], [7.406, 1.663, 22.783], [5.356, 6.48, 17.892], [0.408, 0.408, 24.365], [5.663, 9.762, 24.786], [2.158, 4.511, 24.788], [1.994, 4.116, 18.955], [0.22, 5.274, 19.06], [7.411, 9.442, 22.967], [5.711, 8.112, 21.151], [7.426, 6.658, 20.628], [0.449, 8.009, 19.092], [5.653, 1.705, 24.737], [3.81, 8.493, 19.439], [2.156, 6.953, 24.726], [0.404, 6.654, 20.6], [5.658, 6.956, 24.728], [3.907, 5.661, 24.356], [5.817, 4.557, 18.6], [3.904, 4.188, 22.968], [9.156, 9.76, 24.789], [9.16, 1.703, 24.737], [1.916, 9.378, 19.518], [9.176, 7.97, 21.058], [5.768, 9.392, 19.478], [2.155, 1.701, 24.739], [9.094, 9.141, 19.106], [5.655, 4.515, 24.782], [3.977, 1.917, 20.493], [7.261, 3.004, 19.091], [5.446, 0.461, 20.729], [2.156, 3.071, 23.263], [0.408, 6.912, 22.773], [3.908, 6.914, 22.773], [2.16, 9.759, 24.784], [4.143, 3.046, 14.483], [9.16, 6.954, 24.73], [0.006, 10.423, 19.883], [2.042, 8.05, 21.189], [0.408, 1.661, 22.781], [2.16, 2.993, 20.981], [9.138, 5.405, 21.056], [9.156, 3.073, 23.262], [3.915, 6.893, 20.686], [3.905, 1.662, 22.781], [5.661, 8.325, 23.254], [7.703, 5.436, 18.928], [3.91, 0.408, 24.364], [3.912, 9.441, 22.97], [9.107, 2.571, 21.076], [7.181, 1.675, 20.645], [0.408, 4.188, 22.971], [1.588, 7.019, 15.532], [10.048, 10.381, 12.188], [2.111, 10.419, 17.81], [5.367, 7.613, 16.855], [9.722, 2.434, 12.193], [9.845, 1.197, 13.191], [5.473, 9.01, 17.476], [3.582, 0.869, 16.062], [2.841, 0.783, 13.853], [8.305, 9.046, 15.181], [7.326, 8.059, 19.221], [3.315, 5.26, 15.252], [7.285, 9.131, 11.236], [6.292, 7.491, 15.706], [0.042, 9.115, 14.895], [3.094, 1.077, 17.475], [2.48, 9.065, 13.884], [0.626, 1.41, 13.953], [0.469, 10.419, 10.914], [2.766, 6.363, 16.226], [4.08, 3.666, 19.229], [2.401, 2.44, 17.672], [3.806, 7.526, 16.339], [2.359, 5.662, 20.341], [9.998, 0.782, 9.988], [4.613, 4.281, 15.16]]}, "structure_after_r2SCAN": {"cell_angstrom": [10.5, 10.5, 30.0], "elements": "O O O Si O Si O Si O O O Si Si O Si O Si O O Si O O O Si Si O O O Si Si O Si O Si O Si O Si O Si O O Si O Si O O O O Si O O O O O O O O O O Si O Si O Si O O O O O Si O O O O O Hf O Hf Hf Hf Hf O O O O Hf O O Hf O O Hf O O Hf O O Hf O O O Hf O O O O Hf O Hf Hf O O O Hf O Hf O Hf O Hf O O Hf O O O O O O O O O O Hf Hf O Hf O Hf O O Hf O O O O P O P O O Pr Pr O O O O O P O O P P O O O O O P", "tags": "00010110010111000001011011011100011010101001101101001010110000110101000111112111221121212222221222112111212122122211121211122221211211212212211211111111111111111111111111", "positions_angstrom": [[5.747, 2.725, 7.555], [1.735, 3.892, 5.586], [0.318, 4.396, 7.733], [6.57, 2.705, 8.944], [6.294, 5.914, 7.415], [5.295, 5.274, 12.541], [2.237, 4.328, 9.807], [0.259, 4.372, 6.106], [9.318, 0.576, 5.325], [8.751, 7.113, 11.576], [5.131, 6.697, 5.319], [0.914, 8.469, 14.182], [0.806, 4.928, 9.229], [1.415, 3.846, 12.226], [8.843, 1.992, 5.985], [10.344, 5.91, 5.702], [7.461, 5.685, 8.517], [9.013, 8.357, 5.965], [1.593, 8.544, 7.689], [6.403, 10.412, 10.481], [6.5, 4.325, 5.364], [5.544, 9.28, 9.665], [1.701, 0.597, 11.263], [5.953, 2.95, 5.966], [1.489, 8.095, 9.262], [2.089, 6.073, 17.421], [3.918, 0.04, 8.552], [0.412, 7.448, 12.98], [9.451, 6.707, 13.011], [4.186, 8.964, 8.881], [9.634, 3.344, 5.495], [9.035, 6.769, 6.167], [1.346, 0.962, 8.357], [2.763, 4.044, 11.346], [5.926, 3.748, 12.321], [6.416, 5.857, 5.786], [0.505, 9.074, 10.207], [2.049, 9.017, 6.206], [7.027, 1.133, 9.433], [10.226, 0.905, 8.388], [7.088, 6.714, 9.7], [4.352, 7.884, 7.658], [3.193, 3.701, 6.315], [0.962, 6.568, 9.28], [7.25, 7.44, 11.156], [0.735, 9.336, 5.349], [3.0, 8.336, 9.813], [6.122, 6.584, 12.032], [9.304, 1.963, 7.554], [5.208, 2.554, 11.466], [8.743, 6.346, 7.739], [9.842, 10.011, 7.661], [9.668, 5.069, 12.863], [4.4, 3.028, 5.401], [8.324, 0.953, 13.706], [3.531, 5.275, 6.796], [5.402, 3.071, 9.963], [3.815, 5.206, 11.803], [7.236, 1.981, 5.65], [2.794, 10.474, 6.314], [9.833, 9.723, 6.061], [7.792, 6.409, 5.211], [10.316, 3.985, 11.901], [5.664, 0.958, 11.571], [3.943, 6.858, 6.422], [10.201, 4.409, 10.313], [7.516, 4.09, 8.834], [8.503, 7.113, 14.194], [2.828, 7.73, 5.608], [3.059, 2.506, 7.437], [2.815, 0.906, 7.666], [3.58, 2.622, 11.638], [1.698, 1.049, 20.493], [5.155, 5.406, 14.167], [4.86, 6.248, 20.203], [8.341, 9.786, 17.094], [-0.266, 6.226, 24.225], [3.593, 1.42, 18.468], [8.495, 4.651, 19.429], [-0.093, 2.148, 20.547], [1.485, 8.891, 23.12], [6.733, 6.227, 24.225], [4.817, 4.417, 16.471], [-0.354, 3.364, 18.999], [6.734, 7.48, 22.642], [6.948, 0.604, 19.4], [8.483, 8.89, 23.123], [5.0, 3.452, 21.067], [6.732, 4.756, 22.837], [4.98, 3.64, 23.127], [-0.268, 10.006, 22.838], [8.482, 5.079, 24.652], [6.735, 0.975, 24.231], [6.731, 2.229, 22.65], [4.949, 6.891, 17.604], [-0.267, 0.974, 24.232], [4.988, 10.328, 24.653], [1.483, 5.077, 24.655], [1.374, 4.617, 18.876], [-0.394, 5.811, 18.925], [6.736, 10.008, 22.834], [5.031, 8.685, 21.009], [6.764, 7.22, 20.5], [-0.226, 8.546, 18.965], [4.978, 2.272, 24.604], [3.134, 9.008, 19.27], [1.482, 7.52, 24.593], [-0.253, 7.199, 20.468], [4.983, 7.522, 24.595], [3.232, 6.227, 24.223], [5.208, 5.028, 18.524], [3.23, 4.754, 22.835], [8.481, 10.326, 24.656], [8.485, 2.27, 24.604], [1.232, 9.913, 19.383], [8.495, 8.529, 20.916], [5.08, 9.943, 19.309], [1.481, 2.267, 24.606], [8.412, 9.691, 18.959], [4.981, 5.081, 24.649], [3.325, 2.428, 20.387], [6.632, 3.527, 18.97], [4.8, 0.994, 20.618], [1.481, 3.637, 23.13], [-0.267, 7.479, 22.64], [3.234, 7.48, 22.64], [1.486, 10.325, 24.65], [3.795, 3.312, 14.355], [8.486, 7.52, 24.597], [-0.672, 10.966, 19.747], [1.372, 8.613, 21.055], [-0.267, 2.227, 22.648], [1.498, 3.535, 20.854], [8.512, 5.961, 20.932], [8.481, 3.639, 23.129], [3.243, 7.453, 20.563], [3.23, 2.228, 22.648], [4.986, 8.891, 23.121], [7.063, 5.965, 18.86], [3.235, 0.974, 24.231], [3.238, 10.007, 22.837], [8.45, 3.127, 20.946], [6.528, 2.205, 20.516], [-0.267, 4.754, 22.838], [1.192, 7.258, 15.38], [9.947, 10.454, 12.152], [1.439, 10.942, 17.676], [4.918, 8.07, 16.641], [9.546, 2.522, 12.088], [9.633, 1.292, 13.106], [4.846, 9.444, 17.302], [3.005, 1.318, 15.988], [2.563, 1.06, 13.773], [8.034, 9.236, 14.988], [6.645, 8.603, 19.08], [2.918, 5.498, 15.154], [7.219, 9.163, 11.259], [5.878, 8.075, 15.502], [-0.238, 9.366, 14.765], [2.464, 1.564, 17.373], [2.206, 9.323, 13.771], [0.343, 1.577, 13.941], [0.409, 10.478, 10.918], [2.392, 6.664, 16.078], [3.441, 4.157, 19.139], [1.807, 2.938, 17.56], [3.408, 7.842, 16.039], [1.702, 6.207, 20.234], [9.952, 0.819, 9.965], [4.215, 4.53, 15.092]]}, "notes_on_the_results": {"known_limit": "Where our DFT code holds a lanthanide's 4f shell in the core, it uses pslibrary's PAW files with an added f projector. That projector was set by agreement with VASP, so a repeat in VASP isn't wholly independent. "}, "run_times": ["melt and quench of 2 cells with the learned potential PET-MAD, 64 runs (170 atoms): 2,153 to 7,219 s each on 4 vCPUs (AMD EPYC, Intel Xeon).", "r²SCAN relaxation in our DFT code, 128 runs (170 atoms): 154 to 1,458 s each on 16 vCPUs (AMD EPYC, Intel Xeon).", "HSE06 single point in our DFT code, 4 runs (170 atoms): 589 to 889 s each on 16 vCPUs (AMD EPYC, Intel Xeon)."]}